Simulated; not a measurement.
{"material": "amorphous SiO₂/largely crystalline HfO₂ with an oxide layer of 75% P and 25% Nb", "family": "dipole layers between amorphous silica and largely crystalline hafnia", "design": {"dopant": "Nb", "codopant": "P", "share": 75}, "added_cations_1e14_per_cm2": {"Nb": 1.81, "P": 5.44}, "method": "Learned potentials made this structure. NEP89 quenched the two films, and PET-MAD relaxed them, and then, with every mass set to 25 u, melted the middle of the stack at 5000 K, held it at 3200 K for 4.5 ps, cooled it to 1400 K in 9 ps and then to 100 K, and relaxed it. r²SCAN at 500 eV (PAW, Γ point, dipole correction) then relaxed it for up to 12 steps, towards 0.12 eV/Å. Atoms tagged 0 stayed where the potentials put them, and those tagged 2 moved as one body. The undoped stacks' and crystalline oxides' values were calculated beforehand in the DFT code, with the same PAW files. A threshold shift is the vacuum step of a blank, which is the same stack with a layer of HfO₂, less this stack's. Each film's order is measured by the strongest Bragg peak of its outermost 12 cations, which is 1 in a perfect crystal. With only that many atoms, even a glass has a sizeable peak by chance. They are mostly atoms that are held during the melt, so either film can be less ordered nearer the layer. A cell counts only if a chain of bonds to oxygen joins the silica to the hafnia. By our own rule, a bond is within 1.25 times the sum of two covalent radii, or 3.1 Å for Ag, Cd, Hg, Tl, Pb, Bi and Po. This test wasn't applied to the blank's cells, or to those of the check against measurements. In trials with P alone, no chain of bonds joined the silica to the hafnia in 3 of 16 cells. The shift of such a cell is that of two separate faces with the oxide between them, and not of a bonded gate stack.", "check_against_measurements": "This method missed its check: for six elements, differences between mean shifts were 0.32 V off, where 0.25 was allowed and predicting no change gives 0.44. That supports a large change's direction, and not its size. The other quantities are unchecked. No measured shift was compared for Nb. No measured shift was compared for P.", "limits": "There is no silicon channel, gate metal or fixed charge, and the layer was put at the interface by hand. The potentials have no explicit long-range electrostatics. PET-MAD's energies favour large dipoles more than r²SCAN's do, so it probably exaggerates differences between layers. The slab's free faces can set its gap. The melt's height is fixed by an assumed volume for each oxide, which the added thickness mostly repeats.", "zero_of_the_shifts": "The blank only adds HfO₂ to HfO₂, which should shift nothing, yet its vacuum step lies 0.26 ± 0.05 V from that of the stack with no layer, for an unknown cause. So the zero of these shifts is unsure by about that much, and those from the blank were mostly more negative than the measured ones.", "threshold_shift_of_all_cells_V": {"mean": -0.595, "standard_error": 0.086, "cells": 114, "mean_from_the_stack_with_no_layer": -0.318}, "r2SCAN": {"vacuum_step_hafnia_less_silica_eV": -1.018, "slab_gap_eV": 3.426, "highest_filled_state_shares": {"O": 0.94, "Si": 0.0, "Hf": 0.01, "P": 0.05, "Nb": 0.01}, "lowest_empty_state_shares": {"O": 0.32, "Si": 0.0, "Hf": 0.06, "P": 0.01, "Nb": 0.61}, "threshold_shift_V": -0.566, "largest_force_left_eV_per_angstrom": 0.105, "dopants": {"Nb": {"effective_coordination_number": 4.33, "oxygen_bond_angstrom": 1.893, "share_of_its_oxygens_on_Si": 0.1, "share_of_its_oxygens_on_Hf": 0.4}, "P": {"effective_coordination_number": 3.78, "oxygen_bond_angstrom": 1.535, "share_of_its_oxygens_on_Si": 0.05, "share_of_its_oxygens_on_Hf": 0.48}}, "strongest_Bragg_peak_of_the_outermost": {"Hf": 1.0, "Si": 0.69}, "fewest_bonds_to_cut_to_part_the_films": 2, "Si_O_Si_bridges": 47, "oxygens_on_one_Si": 2, "O_O_bonds": 0}, "structure_from_the_learned_potentials": {"cell_angstrom": [10.5, 10.5, 30.0], "elements": "O O Si O O O O Si O O O Si O O O Si O Si Si O O O O O O O Si O Si Si O O O Si O O Si O Si O Si O O O O Si O O Si O Si O O O O Si O O Si O O Si Si O O Si Si O Si Si O O O Hf O Hf O Hf Hf Hf Hf Hf O O O O O Hf O O O O O O O Hf O Hf O Hf O Hf O O Hf O Hf O Hf O O O Hf O O O O Hf O O O O O Hf O Hf Hf O O O Hf O Hf O O O O Hf O Hf O O O O P O O O O O P O O O O P O O Nb O O P P P Nb O O O O O O O", "tags": "0111011001111001111101001101100101010000011001100000110001111011000011011112221212222212111212112221222111221211112221221212112112111111222221211111111111111111111111111111", "positions_angstrom": [[8.967, 6.445, 8.141], [9.945, 9.84, 12.434], [0.8, 3.198, 13.21], [4.883, 6.759, 9.722], [9.405, 0.626, 8.027], [8.389, 6.082, 12.423], [9.228, 4.868, 10.248], [9.169, 3.607, 6.272], [5.308, 5.463, 5.313], [2.352, 3.538, 12.932], [7.634, 8.67, 12.47], [7.402, 7.226, 11.78], [3.537, 7.881, 11.658], [7.286, 8.563, 7.904], [1.901, 3.538, 7.554], [0.633, 0.29, 11.878], [8.312, 10.351, 10.431], [2.063, 4.386, 8.905], [9.599, 10.336, 9.419], [2.837, 9.496, 9.667], [4.008, 9.13, 7.393], [3.687, 4.619, 8.975], [6.119, 5.39, 7.746], [0.86, 5.498, 8.814], [4.568, 10.388, 11.371], [7.795, 0.834, 12.782], [3.455, 10.267, 8.389], [7.981, 3.432, 12.04], [3.258, 9.422, 11.244], [6.698, 5.622, 6.194], [3.082, 10.198, 5.232], [0.334, 0.468, 10.27], [2.336, 0.606, 7.565], [8.387, 10.032, 12.04], [7.866, 4.524, 5.847], [0.511, 1.712, 12.661], [9.377, 0.523, 6.4], [7.292, 7.122, 5.838], [1.704, 3.716, 5.951], [3.676, 7.601, 5.098], [1.979, 0.696, 5.97], [2.056, 10.087, 12.087], [5.9, 6.726, 12.07], [3.804, 6.419, 7.278], [4.608, 0.813, 8.912], [3.047, 3.749, 11.477], [6.31, 1.811, 10.847], [8.884, 2.026, 5.948], [8.414, 7.812, 8.815], [9.402, 3.874, 7.857], [4.685, 5.792, 8.469], [0.396, 0.261, 5.822], [1.829, 3.753, 10.38], [4.853, 3.95, 16.526], [2.661, 4.949, 5.388], [9.754, 5.168, 8.762], [0.123, 4.007, 5.59], [10.359, 4.335, 12.564], [7.02, 2.158, 12.262], [3.825, 5.176, 11.612], [7.719, 7.394, 10.211], [7.172, 8.71, 6.27], [8.976, 4.674, 11.818], [3.893, 2.446, 11.05], [8.358, 9.813, 5.902], [4.127, 9.036, 5.777], [3.829, 6.07, 5.695], [2.122, 2.226, 5.394], [4.491, 6.625, 11.299], [4.836, 1.245, 10.502], [5.762, 9.239, 5.604], [9.724, 8.755, 9.03], [1.631, 5.136, 16.043], [8.956, 5.057, 20.602], [7.486, 6.657, 17.508], [3.853, 9.401, 23.367], [0.352, 5.52, 24.847], [2.1, 1.565, 24.471], [0.674, 8.693, 19.17], [7.349, 4.157, 23.377], [5.416, 6.215, 20.892], [2.102, 6.817, 24.475], [9.091, 5.567, 22.896], [7.353, 7.965, 24.902], [9.089, 0.316, 22.884], [0.351, 7.963, 24.898], [3.828, 9.654, 21.268], [0.351, 4.154, 23.373], [7.463, 6.649, 20.859], [2.574, 5.382, 18.759], [4.323, 1.621, 20.731], [5.604, 8.287, 23.087], [6.034, 2.548, 13.499], [2.1, 5.566, 22.892], [0.404, 10.036, 21.15], [7.904, 6.492, 15.691], [7.349, 2.712, 24.9], [7.351, 9.403, 23.368], [9.098, 3.041, 23.084], [9.005, 0.216, 20.687], [9.1, 8.287, 23.084], [0.35, 9.402, 23.369], [7.346, 0.27, 24.842], [0.34, 4.603, 21.216], [7.909, 7.593, 19.194], [6.975, 4.843, 14.939], [9.097, 1.566, 24.47], [5.599, 3.04, 23.086], [2.377, 0.614, 20.843], [5.602, 5.569, 22.894], [8.44, 3.828, 19.075], [7.66, 2.626, 16.31], [1.187, 1.893, 18.295], [7.353, 9.584, 21.219], [3.852, 0.267, 24.84], [2.103, 3.037, 23.081], [0.351, 2.71, 24.893], [5.547, 0.022, 20.711], [5.598, 0.317, 22.882], [3.852, 7.962, 24.898], [1.645, 2.287, 20.144], [2.101, 8.287, 23.083], [7.175, 4.074, 21.329], [5.603, 6.816, 24.48], [5.51, 4.99, 19.398], [5.535, 3.291, 20.378], [5.599, 1.563, 24.47], [9.182, 9.167, 19.37], [3.982, 4.334, 21.285], [0.343, 0.27, 24.84], [7.946, 2.163, 18.294], [10.341, 9.623, 17.068], [2.159, 5.717, 20.778], [9.498, 6.474, 19.332], [1.355, 9.356, 14.914], [1.203, 7.408, 20.462], [7.348, 5.52, 24.858], [9.1, 6.817, 24.48], [3.848, 2.709, 24.9], [3.851, 4.154, 23.374], [2.098, 0.314, 22.888], [1.773, 10.429, 18.988], [3.851, 5.519, 24.849], [3.676, 6.953, 21.083], [8.902, 9.843, 16.326], [6.195, 7.307, 15.003], [1.332, 1.012, 16.373], [9.701, 1.349, 19.03], [0.48, 3.298, 14.82], [3.425, 8.075, 18.327], [4.577, 2.571, 17.244], [3.984, 6.801, 16.046], [5.043, 1.627, 16.139], [9.644, 5.246, 15.787], [5.442, 8.617, 16.934], [0.675, 10.307, 15.768], [5.738, 7.952, 19.375], [4.28, 8.951, 14.649], [6.269, 3.201, 15.275], [8.519, 8.525, 15.716], [7.192, 1.401, 20.123], [4.802, 8.69, 18.351], [0.321, 4.31, 16.003], [4.909, 7.96, 15.502], [2.505, 6.411, 17.266], [1.072, 7.461, 17.556], [3.186, 2.452, 17.812], [4.896, 10.148, 18.777], [0.237, 3.461, 17.272], [9.654, 0.25, 15.245], [7.927, 0.058, 17.193], [5.66, 2.477, 18.401]]}, "structure_after_r2SCAN": {"cell_angstrom": [10.5, 10.5, 30.0], "elements": "O O Si O O O O Si O O O Si O O O Si O Si Si O O O O O O O Si O Si Si O O O Si O O Si O Si O Si O O O O Si O O Si O Si O O O O Si O O Si O O Si Si O O Si Si O Si Si O O O Hf O Hf O Hf Hf Hf Hf Hf O O O O O Hf O O O O O O O Hf O Hf O Hf O Hf O O Hf O Hf O Hf O O O Hf O O O O Hf O O O O O Hf O Hf Hf O O O Hf O Hf O O O O Hf O Hf O O O O P O O O O O P O O O O P O O Nb O O P P P Nb O O O O O O O", "tags": "0111011001111001111101001101100101010000011001100000110001111011000011011112221212222212111212112221222111221211112221221212112112111111222221211111111111111111111111111111", "positions_angstrom": [[8.967, 6.445, 8.141], [9.981, 9.793, 12.398], [0.808, 3.14, 13.18], [4.887, 6.753, 9.722], [9.405, 0.626, 8.027], [8.401, 6.062, 12.437], [9.245, 4.867, 10.254], [9.169, 3.607, 6.272], [5.308, 5.463, 5.313], [2.355, 3.503, 12.915], [7.652, 8.661, 12.472], [7.422, 7.215, 11.788], [3.556, 7.872, 11.657], [7.286, 8.563, 7.904], [1.901, 3.538, 7.554], [0.66, 0.249, 11.837], [8.338, 10.322, 10.418], [2.062, 4.385, 8.905], [9.617, 10.316, 9.4], [2.858, 9.485, 9.669], [4.008, 9.13, 7.393], [3.684, 4.622, 8.969], [6.119, 5.39, 7.746], [0.86, 5.498, 8.814], [4.589, 10.385, 11.368], [7.86, 0.83, 12.75], [3.455, 10.267, 8.389], [7.967, 3.424, 12.012], [3.288, 9.412, 11.243], [6.698, 5.622, 6.194], [3.082, 10.198, 5.232], [0.372, 0.419, 10.23], [2.336, 0.606, 7.565], [8.422, 10.008, 12.024], [7.866, 4.524, 5.847], [0.514, 1.681, 12.577], [9.377, 0.523, 6.4], [7.292, 7.122, 5.838], [1.704, 3.716, 5.951], [3.676, 7.601, 5.098], [1.979, 0.696, 5.97], [2.084, 10.069, 12.086], [5.922, 6.707, 12.054], [3.804, 6.419, 7.278], [4.608, 0.813, 8.912], [3.062, 3.738, 11.472], [6.344, 1.776, 10.804], [8.884, 2.026, 5.948], [8.414, 7.812, 8.815], [9.402, 3.874, 7.857], [4.685, 5.792, 8.469], [0.396, 0.261, 5.822], [1.842, 3.743, 10.375], [4.884, 3.744, 16.527], [2.661, 4.949, 5.388], [9.754, 5.168, 8.762], [0.123, 4.007, 5.59], [10.351, 4.294, 12.587], [7.04, 2.125, 12.225], [3.833, 5.168, 11.617], [7.744, 7.392, 10.22], [7.172, 8.71, 6.27], [8.984, 4.654, 11.819], [3.928, 2.453, 11.033], [8.358, 9.813, 5.902], [4.127, 9.036, 5.777], [3.829, 6.07, 5.695], [2.122, 2.226, 5.394], [4.505, 6.614, 11.301], [4.855, 1.237, 10.493], [5.762, 9.239, 5.604], [9.738, 8.74, 9.0], [1.668, 4.923, 16.029], [9.002, 4.776, 20.552], [7.51, 6.387, 17.429], [3.898, 9.131, 23.334], [0.397, 5.25, 24.814], [2.145, 1.294, 24.437], [0.727, 8.452, 19.132], [7.394, 3.887, 23.344], [5.465, 5.922, 20.851], [2.147, 6.547, 24.442], [9.136, 5.297, 22.862], [7.398, 7.695, 24.868], [9.134, 0.046, 22.85], [0.396, 7.692, 24.864], [3.873, 9.402, 21.232], [0.396, 3.884, 23.339], [7.521, 6.355, 20.788], [2.61, 5.147, 18.722], [4.37, 1.362, 20.693], [5.649, 8.017, 23.053], [6.011, 2.443, 13.439], [2.145, 5.296, 22.858], [0.443, 9.786, 21.104], [7.95, 6.261, 15.626], [7.394, 2.442, 24.866], [7.396, 9.133, 23.334], [9.143, 2.77, 23.05], [9.039, -0.059, 20.64], [9.145, 8.017, 23.05], [0.395, 9.132, 23.335], [7.39, -0.0, 24.808], [0.385, 4.344, 21.177], [7.976, 7.288, 19.126], [7.014, 4.609, 14.922], [9.142, 1.296, 24.436], [5.644, 2.77, 23.052], [2.424, 0.362, 20.812], [5.647, 5.299, 22.86], [8.457, 3.53, 19.046], [7.681, 2.353, 16.251], [1.212, 1.652, 18.276], [7.394, 9.318, 21.191], [3.898, -0.003, 24.807], [2.148, 2.767, 23.047], [0.396, 2.44, 24.859], [5.598, -0.24, 20.681], [5.643, 0.047, 22.848], [3.896, 7.691, 24.864], [1.691, 2.038, 20.112], [2.146, 8.017, 23.05], [7.212, 3.806, 21.298], [5.648, 6.546, 24.446], [5.556, 4.707, 19.34], [5.594, 3.015, 20.319], [5.644, 1.293, 24.437], [9.226, 8.879, 19.337], [4.055, 4.085, 21.246], [0.388, -0.001, 24.806], [7.981, 1.887, 18.23], [10.39, 9.392, 17.023], [2.202, 5.484, 20.738], [9.547, 6.159, 19.25], [1.383, 9.15, 14.848], [1.228, 7.164, 20.428], [7.393, 5.25, 24.824], [9.145, 6.547, 24.446], [3.893, 2.439, 24.866], [3.896, 3.883, 23.341], [2.143, 0.044, 22.854], [1.834, 10.187, 18.955], [3.896, 5.249, 24.816], [3.733, 6.694, 21.04], [8.952, 9.596, 16.284], [6.24, 7.084, 14.93], [1.372, 0.789, 16.336], [9.739, 1.068, 18.981], [0.499, 3.118, 14.788], [3.508, 7.802, 18.291], [4.596, 2.354, 17.208], [4.001, 6.623, 15.951], [5.028, 1.429, 16.076], [9.683, 5.039, 15.784], [5.506, 8.373, 16.88], [0.718, 10.093, 15.719], [5.813, 7.667, 19.308], [4.379, 8.781, 14.593], [6.28, 2.982, 15.251], [8.59, 8.28, 15.664], [7.228, 1.124, 20.07], [4.881, 8.423, 18.302], [0.359, 4.102, 15.995], [4.966, 7.755, 15.436], [2.574, 6.192, 17.234], [1.14, 7.244, 17.513], [3.214, 2.229, 17.789], [4.97, 9.876, 18.743], [0.269, 3.23, 17.247], [9.685, 0.03, 15.215], [7.962, -0.223, 17.161], [5.691, 2.201, 18.347]]}, "notes_on_the_results": {"note": "This is one small cell. Its step scatters from cell to cell by 0.6 to 1.2 V, depending on the layer, so only the mean of many is a prediction. A state's shares are as the DFT code divides it among the atoms, and another division would give other shares. In 30 of the 114 cells in the mean, cutting 3 bonds or fewer would part the two films. The other 84 have a mean shift of −0.62 ± 0.10 V."}, "run_times": ["melt and quench of 2 cells with the learned potential PET-MAD, 64 runs (172 atoms): 2,128 to 6,033 s each on 4 vCPUs (AMD EPYC, Intel Xeon).", "r²SCAN relaxation, 127 runs (172 atoms): 105 to 955 s each on 16 vCPUs (AMD EPYC, Intel Xeon).", "HSE06 single point, 3 runs (172 atoms): 422 to 523 s each on 16 vCPUs (AMD EPYC, Intel Xeon)."]}